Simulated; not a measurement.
{"formula": "CaLaNS", "space_group": "R3m", "property": "relaxed structure and formation energy", "method": {"name": "r²SCAN", "program": "dft", "known_error": "On compounds other than oxides and halides in our tests, it missed measured formation enthalpies by 0.06 eV per atom and volumes by 1.6% on average. Its competing phases and elements may have used any of our builds. Put on one zero, their energies agreed within 0.13 meV per atom in nine of ten, but about one magnetic run in fifty ended in another state."}, "notes": ["A learned potential took the relaxation's first steps, and DFT finished it. No distortion of lower symmetry was looked for, except any that an order of spins or orbitals brings, so the crystal may be unstable against one.", "The hull is built from a list of measured and predicted phases of these elements, in the same method. Most of those were relaxed by a learned potential and then loosely by DFT, which in a few left the potential's cell as it was.", "Our list of phases has no other structure of this formula, so none was compared.", "The gap in r²SCAN is typically 20 to 30% too narrow, by our tests."], "values": {"formation_energy_eV_per_atom": -1.931, "energy_above_hull_meV_per_atom": 65, "cohesive_energy_eV_per_atom": 5.37, "band_gap_eV": 2.25, "gap_is_direct": false, "least_direct_gap_eV": 2.3, "density_g_per_cm3": 4.5, "volume_Å3_per_atom": 20.75, "magnetic_order": "none", "dimensions_of_bonding": 3, "is_polar": true, "nearest_neighbours_Å": {"La–N": 2.5, "Ca–N": 2.74, "Ca–S": 2.78}, "neighbours": {"Ca": "3 N at 2.74 Å and 3 S at 2.78 Å [CaN₃S₃ octahedron]", "La": "3 N at 2.50 Å and 3 S at 3.01 Å [LaN₃S₃ octahedron, angles 80 to 101°]", "N": "3 La at 2.50 Å and 3 Ca at 2.74 Å", "S": "3 Ca at 2.78 Å and 3 La at 3.01 Å"}, "shortest_distances_of_other_pairs_Å": {"Ca–La": 3.54, "Ca–Ca": 3.85, "La–La": 3.85}, "lowest_mixture_of_other_formulas": [{"formula": "CaS", "space_group": "Fm-3m", "share_of_atoms": 0.5, "formation_energy_eV_per_atom": -2.461, "structure_is_from": "the Materials Project"}, {"formula": "LaN", "space_group": "I4mm", "share_of_atoms": 0.5, "formation_energy_eV_per_atom": -1.531, "structure_is_from": "our own calculations"}], "energy_above_that_mixture_meV_per_atom": 65}, "structure": {"cell": {"a": 3.855, "c": 19.351}, "sites": [["Ca", "3a", 0, 0, 0], ["La", "3a", 0, 0, 0.4754], ["N", "3a", 0, 0, 0.7494], ["S", "3a", 0, 0, 0.2471]], "relaxed_in": "r²SCAN", "before_relaxation": {"source": "a calculated one from the Alexandria database", "space_group": "R3m", "cell": {"a": 3.862, "c": 19.39}, "sites": [["Ca", "3a", 0, 0, 0], ["La", "3a", 0, 0, 0.4758], ["N", "3a", 0, 0, 0.7504], ["S", "3a", 0, 0, 0.247]]}}, "notes_on_the_results": {"notes": ["Through its 3 N and 3 S, Ca shares edges with 6 Ca and 6 La, and corners with 6 La. Through its 3 N and 3 S, La shares edges with 6 Ca and 6 La, and corners with 6 Ca.", "The formation energy is relative to fcc Ca, double hcp La, N₂ molecules and orthorhombic S₈.", "The LaN in the mixture lies 12 meV per atom below a measured form, which is in space group Fm-3m (COD 1537959).", "No moments survive from a start with parallel spins.", "The band gap is indirect, from a point near k = (0.32, 0.17, 1.26) to the zone-boundary point k = (0, 0.5, 1). The least direct gap lies at the zone-boundary point k = (0, 0.5, 1). Here k is in the reciprocal axes of the conventional cell."]}, "run_times": {"relaxation_and_ground_state": ["The learned potential PET-MAD, first guess at the structure, which DFT may not use (4 atoms): 15 s on 4 vCPUs (AMD EPYC).", "r²SCAN single point, 2 runs (4 atoms): 7 s (108 k-points, spin-polarised) and 9 s (500 k-points) on 4 vCPUs (AMD EPYC).", "r²SCAN relaxation (4 atoms, 108 k-points, 6 steps): 10 s on 4 vCPUs (AMD EPYC).", "r²SCAN single point with band energies, 3 runs (4 atoms, 108 k-points): from 5 s (bands at 15 k-points) to 9 s (bands at 89 k-points) on 4 vCPUs (AMD EPYC), summing to 20 s.", "Together these used 4.1 vCPU-minutes."]}}